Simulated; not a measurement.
{"series": "A free film of HfO2 with faces that come from the fluorite cube's {111}, 5 layers of cations thick, at its crystal's own lattice, with 4 × (HF taken up) on each face of the cell", "what_changes": "the phase and its face", "about": "These values are gathered from the members' own records, and the series may have further members that aren't given here. A pair of members is compared in the methods that have both. The methods disagree on it if two put it in opposite orders, each by more than any stated margin, and it's otherwise too close to tell if one is within that margin. Signs are counted likewise. A percentage is null where the mean size is within the margin. Agreement between methods doesn't show that they're right.", "quantities": [{"quantity": "the mean surface energy of its two faces, against free HF at 0 K, in J/m²", "methods_and_checks": ["Single points, in VASP unless another code is named, on r²SCAN+rVV10 structures that the learned potential PET-MAD searched, at 0 K with static nuclei. One-shot HSE06 is HSE06's energy and levels on r²SCAN+rVV10's orbitals, without self-consistency. It hasn't been checked against measurements. A search with twice the effort, from another seed, found a lower form, by over 0.02 J/m², in 3 of 34 films with an ending or moved ions that keep their phase. The largest gain was 0.09 J/m², or 8% of their mean surface energy. The records give the forms so found, but a film with no such start may have missed as much."], "members": [{"member": "monoclinic (P2₁/c), (-111)", "r²SCAN+rVV10": -1.059, "r²SCAN": -1.119, "PBEsol": -1.004, "LDA": -1.328, "one-shot HSE06": -0.922}, {"member": "monoclinic (P2₁/c), (111)", "r²SCAN+rVV10": -0.838, "r²SCAN": -0.916, "PBEsol": -0.831, "LDA": -1.094, "one-shot HSE06": -0.777}, {"member": "polar orthorhombic (Pca2₁), (111)", "note": "Its faces have over 11 μC/cm² of uncancelled charge. Some of its molecules are on no cation, and its levels depend on how those are turned, so they aren't compared."}, {"member": "tetragonal (P4₂/nmc), (101)", "note": "A film that we count as having left this phase is 0.04 J/m² lower in r²SCAN+rVV10. The bare film that its change counts from is only metastable, 0.09 J/m² over one that has left the phase, in r²SCAN+rVV10.", "r²SCAN+rVV10": -0.953, "r²SCAN": -1.056, "PBEsol": -0.923, "LDA": -1.15, "one-shot HSE06": -0.913}], "agreement": {"margin": 0.02, "all methods": {"on_each_member's_sign": {"agree": 3, "disagree": 0}, "on_each_pair's_order": {"agree": 2, "disagree": 0, "too_close_to_tell": 1}}, "r²SCAN against r²SCAN+rVV10": {"on_each_member's_sign": {"agree": 3, "disagree": 0}, "on_each_pair's_order": {"agree": 3, "disagree": 0}, "mean_difference": -0.0803, "mean_absolute_difference_as_percent_of_the_mean_size": 8.5, "mean_absolute_difference_in_changes_between_members_as_percent_of_their_mean_size": 19.5}, "PBEsol against r²SCAN+rVV10": {"on_each_member's_sign": {"agree": 3, "disagree": 0}, "on_each_pair's_order": {"agree": 3, "disagree": 0}, "mean_difference": 0.0307, "mean_absolute_difference_as_percent_of_the_mean_size": 3.2, "mean_absolute_difference_in_changes_between_members_as_percent_of_their_mean_size": 21.7}, "LDA against r²SCAN+rVV10": {"on_each_member's_sign": {"agree": 3, "disagree": 0}, "on_each_pair's_order": {"agree": 3, "disagree": 0}, "mean_difference": -0.241, "mean_absolute_difference_as_percent_of_the_mean_size": 25.3, "mean_absolute_difference_in_changes_between_members_as_percent_of_their_mean_size": 32.6}, "one-shot HSE06 against r²SCAN+rVV10": {"on_each_member's_sign": {"agree": 3, "disagree": 0}, "on_each_pair's_order": {"agree": 2, "disagree": 0, "too_close_to_tell": 1}, "mean_difference": 0.0793, "mean_absolute_difference_as_percent_of_the_mean_size": 8.4, "mean_absolute_difference_in_changes_between_members_as_percent_of_their_mean_size": 43.9}}}, {"quantity": "the film's energy over the compound's usual crystal, against free HF at 0 K, in meV per cation", "methods_and_checks": ["Single points, in VASP unless another code is named, on r²SCAN+rVV10 structures that the learned potential PET-MAD searched, at 0 K with static nuclei. One-shot HSE06 is HSE06's energy and levels on r²SCAN+rVV10's orbitals, without self-consistency. It hasn't been checked against measurements. A search with twice the effort, from another seed, found a lower form, by over 0.02 J/m², in 3 of 34 films with an ending or moved ions that keep their phase. The largest gain was 0.09 J/m², or 8% of their mean surface energy. The records give the forms so found, but a film with no such start may have missed as much."], "members": [{"member": "monoclinic (P2₁/c), (-111)", "r²SCAN+rVV10": -287.9, "r²SCAN": -304.2, "PBEsol": -273.1, "LDA": -361.1, "one-shot HSE06": -250.7}, {"member": "monoclinic (P2₁/c), (111)", "r²SCAN+rVV10": -254.0, "r²SCAN": -277.9, "PBEsol": -252.1, "LDA": -331.9, "one-shot HSE06": -235.5}, {"member": "polar orthorhombic (Pca2₁), (111)", "note": "Its faces have over 11 μC/cm² of uncancelled charge. Some of its molecules are on no cation, and its levels depend on how those are turned, so they aren't compared.", "r²SCAN+rVV10": -174.8, "r²SCAN": -186.1, "PBEsol": -162.0, "LDA": -243.7, "one-shot HSE06": -136.8}, {"member": "tetragonal (P4₂/nmc), (101)", "note": "A film that we count as having left this phase is 0.04 J/m² lower in r²SCAN+rVV10. The bare film that its change counts from is only metastable, 0.09 J/m² over one that has left the phase, in r²SCAN+rVV10.", "r²SCAN+rVV10": -138.2, "r²SCAN": -147.3, "PBEsol": -122.8, "LDA": -206.3, "one-shot HSE06": -99.4}], "agreement": {"margin": 3.0, "all methods": {"on_each_member's_sign": {"agree": 4, "disagree": 0}, "on_each_pair's_order": {"agree": 6, "disagree": 0}}, "r²SCAN against r²SCAN+rVV10": {"on_each_member's_sign": {"agree": 4, "disagree": 0}, "on_each_pair's_order": {"agree": 6, "disagree": 0}, "mean_difference": -15.1, "mean_absolute_difference_as_percent_of_the_mean_size": 7.1, "mean_absolute_difference_in_changes_between_members_as_percent_of_their_mean_size": 9.4}, "PBEsol against r²SCAN+rVV10": {"on_each_member's_sign": {"agree": 4, "disagree": 0}, "on_each_pair's_order": {"agree": 6, "disagree": 0}, "mean_difference": 11.2, "mean_absolute_difference_as_percent_of_the_mean_size": 5.3, "mean_absolute_difference_in_changes_between_members_as_percent_of_their_mean_size": 8.0}, "LDA against r²SCAN+rVV10": {"on_each_member's_sign": {"agree": 4, "disagree": 0}, "on_each_pair's_order": {"agree": 6, "disagree": 0}, "mean_difference": -72.0, "mean_absolute_difference_as_percent_of_the_mean_size": 33.7, "mean_absolute_difference_in_changes_between_members_as_percent_of_their_mean_size": 6.4}, "one-shot HSE06 against r²SCAN+rVV10": {"on_each_member's_sign": {"agree": 4, "disagree": 0}, "on_each_pair's_order": {"agree": 6, "disagree": 0}, "mean_difference": 33.1, "mean_absolute_difference_as_percent_of_the_mean_size": 15.5, "mean_absolute_difference_in_changes_between_members_as_percent_of_their_mean_size": 11.7}}}, {"quantity": "the film's gap, in eV", "methods_and_checks": ["Single points, in VASP unless another code is named, on r²SCAN+rVV10 structures that the learned potential PET-MAD searched, at 0 K with static nuclei. One-shot HSE06 is HSE06's energy and levels on r²SCAN+rVV10's orbitals, without self-consistency. The crystals' ionisation energies in HSE06, one-shot or self-consistent, against 9 from photoemission on oxides and GaN: 7% off on average (our mark is 10%), and 3 are too large in size; the changes between them are 71% off (mark 50%), and 24 of 27 go the right way. This missed our marks. A search with twice the effort, from another seed, found a lower form, by over 0.02 J/m², in 3 of 34 films with an ending or moved ions that keep their phase. The largest gain was 0.09 J/m², or 8% of their mean surface energy. The records give the forms so found, but a film with no such start may have missed as much. With hydrogen on the faces, the levels depend on which of several nearly tied arrangements is lowest. In 33 of our first 94 watered films with several forms, those within 0.1 eV of each other differed by over 0.5 eV in the vacuum's step, and by up to 1.9 eV, or 30% of an ionisation energy. One-shot gaps are wider than self-consistent ones by 10% in TiO2, 32% in CeO2, and within 5% of them in our other compounds that had both."], "members": [{"member": "monoclinic (P2₁/c), (-111)", "r²SCAN+rVV10": 4.7, "one-shot HSE06": 5.91}, {"member": "monoclinic (P2₁/c), (111)", "r²SCAN+rVV10": 4.67, "one-shot HSE06": 5.88}, {"member": "polar orthorhombic (Pca2₁), (111)", "note": "Its faces have over 11 μC/cm² of uncancelled charge. Some of its molecules are on no cation, and its levels depend on how those are turned, so they aren't compared."}, {"member": "tetragonal (P4₂/nmc), (101)", "note": "A film that we count as having left this phase is 0.04 J/m² lower in r²SCAN+rVV10. The bare film that its change counts from is only metastable, 0.09 J/m² over one that has left the phase, in r²SCAN+rVV10.", "r²SCAN+rVV10": 5.18, "one-shot HSE06": 6.4}], "agreement": {"margin": 0.05, "one-shot HSE06 against r²SCAN+rVV10": {"on_each_member's_sign": {"agree": 3, "disagree": 0}, "on_each_pair's_order": {"agree": 2, "disagree": 0, "too_close_to_tell": 1}, "mean_difference": 1.21, "mean_absolute_difference_as_percent_of_the_mean_size": 25.0, "mean_absolute_difference_in_changes_between_members_as_percent_of_their_mean_size": 2.0}}}, {"quantity": "the crystal's ionisation energy through the film's faces, as their mean, in eV", "methods_and_checks": ["Single points, in VASP unless another code is named, on r²SCAN+rVV10 structures that the learned potential PET-MAD searched, at 0 K with static nuclei. One-shot HSE06 is HSE06's energy and levels on r²SCAN+rVV10's orbitals, without self-consistency. The crystals' ionisation energies in HSE06, one-shot or self-consistent, against 9 from photoemission on oxides and GaN: 7% off on average (our mark is 10%), and 3 are too large in size; the changes between them are 71% off (mark 50%), and 24 of 27 go the right way. This missed our marks. A search with twice the effort, from another seed, found a lower form, by over 0.02 J/m², in 3 of 34 films with an ending or moved ions that keep their phase. The largest gain was 0.09 J/m², or 8% of their mean surface energy. The records give the forms so found, but a film with no such start may have missed as much. With hydrogen on the faces, the levels depend on which of several nearly tied arrangements is lowest. In 33 of our first 94 watered films with several forms, those within 0.1 eV of each other differed by over 0.5 eV in the vacuum's step, and by up to 1.9 eV, or 30% of an ionisation energy. One-shot gaps are wider than self-consistent ones by 10% in TiO2, 32% in CeO2, and within 5% of them in our other compounds that had both."], "members": [{"member": "monoclinic (P2₁/c), (-111)", "r²SCAN+rVV10": 6.66, "one-shot HSE06": 7.39}, {"member": "monoclinic (P2₁/c), (111)", "r²SCAN+rVV10": 7.84, "one-shot HSE06": 8.58}, {"member": "polar orthorhombic (Pca2₁), (111)", "note": "Its faces have over 11 μC/cm² of uncancelled charge. Some of its molecules are on no cation, and its levels depend on how those are turned, so they aren't compared."}, {"member": "tetragonal (P4₂/nmc), (101)", "note": "A film that we count as having left this phase is 0.04 J/m² lower in r²SCAN+rVV10. The bare film that its change counts from is only metastable, 0.09 J/m² over one that has left the phase, in r²SCAN+rVV10.", "r²SCAN+rVV10": 6.64, "one-shot HSE06": 7.34}], "agreement": {"margin": 0.05, "one-shot HSE06 against r²SCAN+rVV10": {"on_each_member's_sign": {"agree": 3, "disagree": 0}, "on_each_pair's_order": {"agree": 2, "disagree": 0, "too_close_to_tell": 1}, "mean_difference": 0.723, "mean_absolute_difference_as_percent_of_the_mean_size": 10.3, "mean_absolute_difference_in_changes_between_members_as_percent_of_their_mean_size": 3.3}}}, {"quantity": "the energy of the change from the bare film, against free HF at 0 K, in eV for each (HF taken up)", "methods_and_checks": ["Single points, in VASP unless another code is named, on r²SCAN+rVV10 structures that the learned potential PET-MAD searched, at 0 K with static nuclei. One-shot HSE06 is HSE06's energy and levels on r²SCAN+rVV10's orbitals, without self-consistency. It hasn't been checked against measurements. A search with twice the effort, from another seed, found a lower form, by over 0.02 J/m², in 3 of 34 films with an ending or moved ions that keep their phase. The largest gain was 0.09 J/m², or 8% of their mean surface energy. The records give the forms so found, but a film with no such start may have missed as much."], "members": [{"member": "monoclinic (P2₁/c), (-111)", "r²SCAN+rVV10": -1.742, "r²SCAN": -1.619, "PBEsol": -1.484, "LDA": -1.852, "one-shot HSE06": -1.395}, {"member": "monoclinic (P2₁/c), (111)", "r²SCAN+rVV10": -1.947, "r²SCAN": -1.822, "PBEsol": -1.693, "LDA": -2.076, "one-shot HSE06": -1.613}, {"member": "polar orthorhombic (Pca2₁), (111)", "note": "Its faces have over 11 μC/cm² of uncancelled charge. Some of its molecules are on no cation, and its levels depend on how those are turned, so they aren't compared.", "r²SCAN+rVV10": -1.785, "r²SCAN": -1.672, "PBEsol": -1.552, "LDA": -1.9, "one-shot HSE06": -1.473}, {"member": "tetragonal (P4₂/nmc), (101)", "note": "A film that we count as having left this phase is 0.04 J/m² lower in r²SCAN+rVV10. The bare film that its change counts from is only metastable, 0.09 J/m² over one that has left the phase, in r²SCAN+rVV10.", "r²SCAN+rVV10": -1.751, "r²SCAN": -1.655, "PBEsol": -1.51, "LDA": -1.833, "one-shot HSE06": -1.476}], "agreement": {"margin": 0.03, "all methods": {"on_each_member's_sign": {"agree": 4, "disagree": 0}, "on_each_pair's_order": {"agree": 4, "disagree": 0, "too_close_to_tell": 2}}, "r²SCAN against r²SCAN+rVV10": {"on_each_member's_sign": {"agree": 4, "disagree": 0}, "on_each_pair's_order": {"agree": 4, "disagree": 0, "too_close_to_tell": 2}, "mean_difference": 0.114, "mean_absolute_difference_as_percent_of_the_mean_size": 6.3, "mean_absolute_difference_in_changes_between_members_as_percent_of_their_mean_size": 14.9}, "PBEsol against r²SCAN+rVV10": {"on_each_member's_sign": {"agree": 4, "disagree": 0}, "on_each_pair's_order": {"agree": 5, "disagree": 0, "too_close_to_tell": 1}, "mean_difference": 0.246, "mean_absolute_difference_as_percent_of_the_mean_size": 13.6, "mean_absolute_difference_in_changes_between_members_as_percent_of_their_mean_size": 13.6}, "LDA against r²SCAN+rVV10": {"on_each_member's_sign": {"agree": 4, "disagree": 0}, "on_each_pair's_order": {"agree": 5, "disagree": 0, "too_close_to_tell": 1}, "mean_difference": -0.109, "mean_absolute_difference_as_percent_of_the_mean_size": 6.0, "mean_absolute_difference_in_changes_between_members_as_percent_of_their_mean_size": 22.5}, "one-shot HSE06 against r²SCAN+rVV10": {"on_each_member's_sign": {"agree": 4, "disagree": 0}, "on_each_pair's_order": {"agree": 4, "disagree": 0, "too_close_to_tell": 2}, "mean_difference": 0.317, "mean_absolute_difference_as_percent_of_the_mean_size": 17.6, "mean_absolute_difference_in_changes_between_members_as_percent_of_their_mean_size": 36.7}}}, {"quantity": "the mean surface stress, in N/m", "methods_and_checks": ["Single points, in VASP unless another code is named, on r²SCAN+rVV10 structures that the learned potential PET-MAD searched, at 0 K with static nuclei. One-shot HSE06 is HSE06's energy and levels on r²SCAN+rVV10's orbitals, without self-consistency. It hasn't been checked against measurements. A search with twice the effort, from another seed, found a lower form, by over 0.02 J/m², in 3 of 34 films with an ending or moved ions that keep their phase. The largest gain was 0.09 J/m², or 8% of their mean surface energy. The records give the forms so found, but a film with no such start may have missed as much."], "members": [{"member": "monoclinic (P2₁/c), (-111)", "r²SCAN+rVV10": -0.5}, {"member": "monoclinic (P2₁/c), (111)", "r²SCAN+rVV10": -0.86}, {"member": "polar orthorhombic (Pca2₁), (111)", "note": "Its faces have over 11 μC/cm² of uncancelled charge. Some of its molecules are on no cation, and its levels depend on how those are turned, so they aren't compared."}, {"member": "tetragonal (P4₂/nmc), (101)", "note": "A film that we count as having left this phase is 0.04 J/m² lower in r²SCAN+rVV10. The bare film that its change counts from is only metastable, 0.09 J/m² over one that has left the phase, in r²SCAN+rVV10.", "r²SCAN+rVV10": -1.15}]}]}